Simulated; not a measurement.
{"formula": "NaMn3I8", "space_group": "R-3m", "property": "orbital make-up of the electronic states", "method": {"name": "r²SCAN+U+rVV10 (U = 1.7 eV on Mn), with Löwdin's projections of the states", "program": "our DFT code", "known_error": "In our tests on eleven compounds of Cr to Ni, VASP's U, which acts on other orbitals than our DFT code's, gave the d states 1 to 9 points more of the valence edge, in one made the lowest empty state another band's, and moved the d states' centre up by up to 0.4 eV and the anion's p down by up to 0.6 in the five where those were compared, while another choice of orbitals often changes a share by 10 to 60% of itself."}, "notes": ["Our DFT code projects the states on free atoms' orbitals, made orthogonal by Löwdin's method, and our own script averages over energy, so counts and shares are approximate.", "A shell's centre is the mean energy of the middle 80% of its filled states, over all its element's atoms, and its marks are the means around their 10% and 90% points. Its count includes its share of the bonds, so a formally empty shell has one too.", "Energies are from the Fermi level, and states are counted down to −12 eV, or −17 for I 5p. A shell may have gaps between its marks, so its centre is a mean and needn't be a level. Weight in a distant band can pull a mark far out, and the centre too.", "The U lowers the filled states of the shell that it acts on and raises the empty ones, so these figures depend on its size.", "Densities of states are of both spins, and are converged to about 5%, except beside narrow peaks and in dips. Those at the Fermi level are averaged over about 0.1 eV, so beside a steep edge they take in its tail.", "The rest of the states lies in shells that aren't named, such as most elements' outer s, or in no orbital, as between the atoms. Most metals' empty p shells aren't projected on, so their neighbours' counts and shares take in part of that weight.", "These states are calculated without spin–orbit coupling, which would split I 5p.", "The remaining notes are on the crystal's structure and ground state.", "r²SCAN+U+rVV10 can choose the wrong magnetic order, or give one to a crystal that really has none."], "caution": "The crystal's structure or ground state is in some doubt; see the notes after the results.", "structure": {"cell": {"a": 8.361, "c": 20.206}, "sites": [["Na", "3a", 0, 0, 0], ["Mn", "9e", 0.5, 0, 0], ["I", "6c", 0, 0, 0.2489], ["I", "18h", 0.1579, 0.8421, 0.5844]], "relaxed_in": "r²SCAN+U+rVV10 (U = 1.7 eV on Mn)", "starting_structure": "a calculated one from the Alexandria database"}, "values": {"filled_shells": {"Mn 3d": {"electrons_per_atom": 5.3, "centre_eV": -4.03, "lower_mark_eV": -4.5, "upper_mark_eV": -2.1}, "I 5p": {"electrons_per_atom": 5.5, "centre_eV": -1.85, "lower_mark_eV": -3.6, "upper_mark_eV": -0.5}}, "states_at_the_fermi_level_per_eV_per_atom": 0.7, "mean_states_per_eV_per_atom_in_ranges_from_the_fermi_level": {"−1.5 to 0 eV": 1.09, "−0.3 to 0 eV": 0.65, "0 to 0.3 eV": 0.27, "0 to 1.5 eV": 0.054}, "shares_at_the_fermi_level_percent": {"I 5p": 88, "Mn 3d": 11, "the rest": 1}, "states_at_the_fermi_level_per_eV_per_atom_of_its_element": {"Mn 3d": 0.3, "I 5p": 0.93}}, "ground_state": {"method": "r²SCAN+U+rVV10", "program": "our DFT code", "energy_above_hull_meV_per_atom": 54, "magnetic_order": "ferromagnetic"}, "notes_on_the_results": {"notes": ["Within 1.5 eV of the Fermi level the density of states, per eV and atom and averaged over about 0.1 eV, is highest (1.81) at −1.45 eV. It stays above half of that from −2.28 to −1.18 eV, which reaches beyond those 1.5 eV. Within 1.5 eV of the Fermi level it is lowest (0.000) at the upper end of that range.", "The remaining notes are on the crystal's structure and ground state.", "The electrons with a U may settle in several states, and this is the lowest that a search found in this cell.", "The ground state's Fermi level lies about 0.1 eV below a gap of about 2.7 eV, with 1 hole between them for every 12 atoms.", "The crystal comes out as a metal with its U, which suits insulators: a U favours moments, and an order of charges or orbitals that would open a gap can be missed."]}, "run_times": {"this_property": ["Our DFT code, r²SCAN+U+rVV10 single point with density of states (12 atoms, 5×5×5 k-mesh, 10×10×10 k-mesh for the density of states, spin-polarised): 49 s on 16 vCPUs (AMD EPYC)."]}}